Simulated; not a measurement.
{"formula": "Ti3PtC2", "space_group": "P6_3/mmc", "property": "orbital make-up of the electronic states", "method": {"name": "r²SCAN, with Löwdin's projections of the states", "program": "our DFT code", "known_error": "In our tests on 61 crystals, our DFT code and VASP agreed within 0.05 eV on a centre and 1 point on a share nine times in ten, but another choice of orbitals often changes a share by 10 to 60% of itself, and typically moves a centre by 0.1 eV, or by 0.3 for an early metal's d and 0.7 for a metal's p."}, "notes": ["Our DFT code projects the states on free atoms' orbitals, made orthogonal by Löwdin's method, and our own script averages over energy, so counts and shares are approximate.", "A shell's centre is the mean energy of the middle 80% of its filled states, over all its element's atoms, and its marks are the means around their 10% and 90% points. Its count includes its share of the bonds, so a formally empty shell has one too.", "Energies are from the Fermi level, and states are counted down to −12 eV, or −17 for Ti 3d and C 2p. A shell may have gaps between its marks, so its centre is a mean and needn't be a level. Weight in a distant band can pull a mark far out, and the centre too.", "Densities of states are of both spins, and are converged to about 5%, except beside narrow peaks and in dips. Those at the Fermi level are averaged over about 0.1 eV, so beside a steep edge they take in its tail.", "The rest of the states lies in shells that aren't named, such as most elements' outer s, or in no orbital, as between the atoms. Most metals' empty p shells aren't projected on, so their neighbours' counts and shares take in part of that weight.", "These states are calculated without spin–orbit coupling, which would split Pt 5d."], "values": {"filled_shells": {"Ti 3d": {"electrons_per_atom": 2.8, "centre_eV": -2.96, "lower_mark_eV": null, "upper_mark_eV": -0.5}, "Pt 5d": {"electrons_per_atom": 9.0, "centre_eV": -3.74, "lower_mark_eV": -5.2, "upper_mark_eV": -1.8}, "C 2p": {"electrons_per_atom": 3.4, "centre_eV": -3.44, "lower_mark_eV": -5.2, "upper_mark_eV": -2.1}}, "states_at_the_fermi_level_per_eV_per_atom": 0.58, "mean_states_per_eV_per_atom_in_ranges_from_the_fermi_level": {"−1.5 to 0 eV": 0.36, "−0.3 to 0 eV": 0.47, "0 to 0.3 eV": 0.6, "0 to 1.5 eV": 0.54}, "shares_at_the_fermi_level_percent": {"Ti 3d": 64, "Pt 5d": 9, "C 2p": 6, "the rest": 21}, "states_at_the_fermi_level_per_eV_per_atom_of_its_element": {"Ti 3d": 0.74, "Pt 5d": 0.32, "C 2p": 0.099}}, "structure": {"cell": {"a": 3.041, "c": 18.176}, "sites": [["Ti", "2a", 0, 0, 0], ["Ti", "4f", "1/3", "2/3", 0.1332], ["Pt", "2b", 0, 0, 0.25], ["C", "4f", "1/3", "2/3", 0.5713]], "relaxed_in": "r²SCAN", "starting_structure": "a calculated one, made by putting other elements into a structure from the Materials Project or the Crystallography Open Database and relaxing it with the learned potential PET-OMat"}, "ground_state": {"method": "r²SCAN", "program": "our DFT code", "energy_above_hull_meV_per_atom": 36, "magnetic_order": "none"}, "notes_on_the_results": {"notes": ["Part of Ti 3d lies far down, among the s bands, which pull its lower mark down to −7.3 eV, so that isn't given as a value.", "Within 1.5 eV of the Fermi level the density of states, per eV and atom and averaged over about 0.1 eV, is highest (1.07) at the upper end of that range. Within 1.5 eV of the Fermi level it is lowest (0.19) at −1.40 eV."]}, "run_times": {"this_property": ["Our DFT code, r²SCAN single point with density of states (12 atoms, 507 k-points, 2,500-point k-mesh for the density of states): 16 s on 16 vCPUs (AMD EPYC)."]}}